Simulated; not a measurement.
{"formula": "Pd2ZrSn", "space_group": "Fm-3m", "property": "relaxed structure and ground state", "method": {"name": "rVV10", "program": "VASP 6.6.1", "in_general": "The crystal is relaxed with density functional theory in VASP, a plane-wave PAW code, using rVV10, a nonlocal van der Waals functional, with spin. DFT starts from a learned potential's guess (PET-MAD or PET-OMat) where that lies near the starting structure, and from the starting structure too where the guess goes far. A few collinear magnetic orders are tried wherever a moment survives, and the relaxation keeps the starting symmetry unless such an order lowers it. All this is at 0 K, for perfectly ordered crystals, without zero-point energy, spin–orbit coupling or a Hubbard U. VASP gives the energies, forces and stresses, and our own optimiser moves the atoms and the cell, with the stress corrected for the finite cutoff."}, "values": {"volume_Å3_per_atom": 18.67, "density_g_per_cm3": 9.4, "formation_energy_eV_per_atom": -0.683, "band_gap_eV": 0.0, "magnetic_order": "none"}, "structure": {"cell": {"a": 6.685}, "sites": [["Pd", "8c", 0.25, 0.25, 0.25], ["Zr", "4a", 0, 0, 0], ["Sn", "4b", 0.5, 0.5, 0.5]], "relaxed_in": "rVV10", "starting_structure": "a calculated one from the Materials Cloud three-dimensional crystals database, as copied in the data set Massive Atomic Diversity", "before_relaxation": {"space_group": "Fm-3m", "cell": {"a": 6.542}, "sites": [["Pd", "8c", 0.25, 0.25, 0.25], ["Zr", "4a", 0, 0, 0], ["Sn", "4b", 0.5, 0.5, 0.5]]}}, "notes_on_the_results": {"notes": ["Relaxed Pd₂ZrSn: space group Fm-3m, 4 atoms in the primitive cell, 18.67 Å³ per atom, 9.40 g/cm³", "Neighbours: Pd has 4 Sn at 2.89 Å, 4 Zr at 2.89 Å and 6 Pd at 3.34 Å. Zr has 8 Pd at 2.89 Å and 6 Sn at 3.34 Å. Sn has 8 Pd at 2.89 Å and 6 Zr at 3.34 Å.", "Formation energy: −0.683 eV per atom, from fcc Pd (space group Fm-3m, ferromagnetic in rVV10, unlike the real metal), hcp Zr (space group P6_3/mmc) and grey Sn (space group Fd-3m).", "Magnetism: no moments. No lower state came from starting with parallel spins.", "Band gap (rVV10): none, so it is a metal. The density of states at the Fermi level, averaged over about 0.1 eV, is 0.45 per eV per atom."]}, "run_times": {"this_calculation": ["VASP, rVV10 single point, 3 runs (4 atoms, light settings): from 21 s (7×7×7 k-mesh) to 43 s (7×7×7 k-mesh, spin-polarised) on 16 vCPUs (AMD EPYC), summing to 89 s.", "The learned potential PET-OMat, finite-difference Hessian to precondition DFT's relaxation, 2 runs (4 atoms): 10 to 11 s each on 4 vCPUs (AMD EPYC).", "VASP, rVV10 relaxation, 2 runs (4 atoms, 3 steps): 52 s (7×7×7 k-mesh) and 1.9 min (11×11×11 k-mesh) on 16 vCPUs (AMD EPYC).", "VASP, rVV10 single point with band energies (4 atoms, 9×9×9 k-mesh, bands at 68 k-points): 57 s on 16 vCPUs (AMD EPYC).", "Together these used 84 vCPU-minutes."]}}